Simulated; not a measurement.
{"formula": "Li2PaTiSe4", "space_group": "P2/m", "property": "orbital make-up of the electronic states", "method": {"name": "r²SCAN, with Löwdin's projections of the states", "program": "our DFT code", "known_error": "In our tests on 61 crystals, our DFT code and VASP agreed within 0.05 eV on a centre and 1 point on a share nine times in ten, but another choice of orbitals often changes a share by 10 to 60% of itself, and typically moves a centre by 0.1 eV, or by 0.3 for an early metal's d and 0.7 for a metal's p."}, "notes": ["Our DFT code projects the states on free atoms' orbitals, made orthogonal by Löwdin's method, and our own script averages over energy, so counts and shares are approximate.", "A shell's centre is the mean energy of the middle 80% of its filled states, over all its element's atoms, and its marks are the means around their 10% and 90% points. Its count includes its share of the bonds, so a formally empty shell has one too.", "Energies are from the Fermi level, and states are counted down to −12 eV, or −17 for Pa 6d, Ti 3d and Se 4p. A shell may have gaps between its marks, so its centre is a mean and needn't be a level. Weight in a distant band can pull a mark far out, and the centre too.", "In reality the 5f states of Pa are much changed by spin–orbit coupling and by correlation, which are left out, so their figures are only a rough guide.", "Densities of states are of both spins, and are converged to about 5%, except beside narrow peaks and in dips. Those at the Fermi level are averaged over about 0.1 eV, so beside a steep edge they take in its tail.", "The rest of the states lies in shells that aren't named, such as most elements' outer s, or in no orbital, as between the atoms. Most metals' empty p shells aren't projected on, so their neighbours' counts and shares take in part of that weight.", "The d shell of Pa is wide enough to take in part of the neighbours' states, so its weight in the filled states and at the Fermi level can be too high.", "These states are calculated without spin–orbit coupling, which would split Se 4p.", "The remaining notes are on the crystal's structure and ground state.", "Few compounds of Pa have been made, so a missing competing phase is likelier than usual.", "A partly filled 5f shell has several states in r²SCAN, and a calculation can end in one that is up to 0.1 eV per atom above the lowest, with another gap and another ranking of the magnetic orders.", "r²SCAN puts the filled 5f levels of protactinium too high and the empty ones too low, which can close a gap.", "r²SCAN can give a metal moments that are too large, or that the real one lacks, and can choose the wrong order."], "caution": "The crystal's structure or ground state is in some doubt; see the notes after the results.", "structure": {"cell": {"a": 6.675, "b": 3.899, "c": 6.963, "beta": 108.41}, "sites": [["Li", "1a", 0, 0, 0], ["Li", "1e", 0.5, 0.5, 0], ["Pa", "1f", 0, 0.5, 0.5], ["Ti", "1g", 0.5, 0, 0.5], ["Se", "2m", 0.2648, 0, 0.7583], ["Se", "2n", 0.2682, 0.5, 0.2581]], "relaxed_in": "r²SCAN", "starting_structure": "a calculated one from the Alexandria database"}, "values": {"filled_shells": {"Pa 6d": {"electrons_per_atom": 2.7, "centre_eV": null, "lower_mark_eV": null, "upper_mark_eV": -1.4}, "Pa 5f": {"electrons_per_atom": 1.8, "centre_eV": -1.54, "lower_mark_eV": -3.8, "upper_mark_eV": -0.4}, "Ti 3d": {"electrons_per_atom": 2.7, "centre_eV": -1.94, "lower_mark_eV": -5.3, "upper_mark_eV": -0.4}, "Se 4p": {"electrons_per_atom": 4.7, "centre_eV": -3.8, "lower_mark_eV": -5.3, "upper_mark_eV": -2.5}}, "states_at_the_fermi_level_per_eV_per_atom": 0.037, "mean_states_per_eV_per_atom_in_ranges_from_the_fermi_level": {"−1.5 to 0 eV": 0.25, "−0.3 to 0 eV": 0.11, "0 to 0.3 eV": 0.083, "0 to 1.5 eV": 1.1}, "shares_at_the_fermi_level_percent": {"Ti 3d": 43, "Pa 6d": 27, "Pa 5f": 16, "Se 4p": 10, "the rest": 5}, "states_at_the_fermi_level_per_eV_per_atom_of_its_element": {"Pa 6d": 0.079, "Pa 5f": 0.046, "Ti 3d": 0.13, "Se 4p": 0.007}}, "ground_state": {"method": "r²SCAN", "program": "our DFT code", "energy_above_hull_meV_per_atom": 0, "magnetic_order": "antiferromagnetic"}, "notes_on_the_results": {"notes": ["Part of Pa 6d lies far down, among the s bands, which pull its lower mark down to −13.8 eV, and can pull its centre too, which comes out at −5.10 eV, so neither is given as a value.", "Within 1.5 eV of the Fermi level the density of states, per eV and atom and averaged over about 0.1 eV, is highest (1.95) at +0.70 eV. Unaveraged, it is under 0.002, as in a gap or a very light band, from about −2.02 to −1.02 eV.", "The remaining notes are on the crystal's structure and ground state.", "The ground state's moments on protactinium are the spins alone, without the orbital moments that spin–orbit coupling brings. The real moments on protactinium, and their order, may be quite different, or they may vanish.", "The ground state's bands, in r²SCAN, touch or overlap only slightly, and that functional can close a real gap."]}, "run_times": {"this_property": ["Our DFT code, r²SCAN single point with density of states (16 atoms, 162 k-points, 850-point k-mesh for the density of states, spin-polarised): 1.8 min on 16 vCPUs (Intel Xeon)."]}}